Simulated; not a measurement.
{"formula": "Y3Zr3TaN8", "space_group": "R-3m", "property": "electric field gradients and quadrupole couplings", "method": {"name": "r²SCAN", "program": "dft", "known_error": "In our tests on 74 crystals, 83 quadrupole couplings of various elements lay typically 10% from the measured ones, and within 25% four times in five, though small ones can be far off."}, "notes": ["The gradients are for atoms at rest. Vzz is the tensor's principal value of largest size. A coupling is the size of eQVzz/h, for the isotope's tabulated quadrupole moment Q (Stone, IAEA, INDC(NDS)-0833, 2021). A site's number counts its element's sites in the structure's order.", "Spin–orbit coupling is left out, which can move the gradients at and beside Ta. In our tests it moved some heavy elements' by next to nothing, and Bi's in Bi₂Se₃ by over half."], "caution": "Some of these results are doubtful; see the notes after them.", "values": {"sites": {"Y": {"Vzz_1e21_V_per_m2": -5.1, "asymmetry": 0.59}, "Zr": {"Vzz_1e21_V_per_m2": 2.62, "asymmetry": 0.54, "isotope": "91Zr", "quadrupole_coupling_size_MHz": 11.2, "highest_NQR_line_MHz": 3.18}, "Ta": {"Vzz_1e21_V_per_m2": 1.91, "asymmetry": 0.0, "isotope": "181Ta", "quadrupole_coupling_size_MHz": 146, "highest_NQR_line_MHz": 31.3}, "N1": {"Vzz_1e21_V_per_m2": 0.19, "asymmetry": 0.0, "Vzz_axis": "along c", "isotope": "14N", "quadrupole_coupling_size_MHz": 0.093, "highest_NQR_line_MHz": 0.07}, "N2": {"Vzz_1e21_V_per_m2": -0.39, "asymmetry": 0.84, "Vzz_axis": "at 16° to its shortest bond (to Ta)", "isotope": "14N", "quadrupole_coupling_size_MHz": 0.193, "highest_NQR_line_MHz": 0.185}}}, "structure": {"cell": {"a": 6.517, "c": 16.546}, "sites": [["Y", "9d", 0.5, 0, 0.5], ["Zr", "9e", 0.5, 0, 0], ["Ta", "3a", 0, 0, 0], ["N", "6c", 0, 0, 0.2558], ["N", "18h", 0.1568, 0.8432, 0.0713]], "relaxed_in": "r²SCAN", "starting_structure": "a calculated one from the Alexandria database"}, "ground_state": {"method": "r²SCAN", "program": "dft", "energy_above_hull_meV_per_atom": 41, "magnetic_order": "none"}, "notes_on_the_results": {"notes": ["By Löwdin's projections, N1's p orbital along the axis of Vzz holds 1.42 electrons, and the two across it 1.43 each on average; N2's p orbital along the axis of Vzz holds 1.44 electrons, and the two across it 1.41 each on average. These counts move charge from anions to cations, so they compare only between sites with like neighbours, and to about 0.03 electron. In our tests an imbalance of under 0.2 electron followed the gradient poorly.", "At Y, Zr and Ta, a coarser mesh of k-points may change the gradient by up to a quarter, or by 0.04 × 10²¹ V/m² where it is small.", "Where the asymmetry is near 1, Vzz's sign and axis say little."]}, "run_times": {"this_property": ["r²SCAN single point with electric field gradients (15 atoms, 1,024 k-points): 10 s on 16 vCPUs (AMD EPYC).", "r²SCAN single point with electric field gradients (15 atoms, 432 k-points): 17 s on 4 vCPUs (AMD EPYC).", "r²SCAN single point (15 atoms, 432 k-points): 27 s on 4 vCPUs (AMD EPYC).", "Together these used 5.6 vCPU-minutes."]}}